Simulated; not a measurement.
{"formula": "Fe3Si", "space_group": "I4/mmm", "property": "optical response and colour of a metal", "method": {"name": "r²SCAN", "program": "dft", "known_error": "In our tests on 21 metals, its reflectance near 633 nm missed the measured one by 4 percentage points in the median, but by 19 to 28 in copper, TiN and AuAl₂, and in an earlier test by 38 in VN."}, "notes": ["The spectrum is that of independent particles, without local fields or spin–orbit coupling. The free electrons' damping isn't calculated, but taken as 0.1 eV. The transitions between bands are smeared by 0.1 eV, and their lifetimes, which would smooth peaks and dips, are left out.", "A reflectance is a flat surface's at normal incidence, and the colour is that of its mirror reflection in daylight. They and ε are means over polarisations. The film is free-standing and has that mean ε, and the sunlight is AM1.5G. The sphere is far smaller than the wavelength, and a value for a range is a mean over photon energy.", "These are the figures of the magnetic order that is given, and can change much with that order. The plasma energy and colour can be far off if the moments are false.", "The lowest plasmon is taken as the first energy at which ε₁ rises through zero with an ε₂ under 2, or under 5 if that zero is sharp. The strongest peak of energy loss can lie far higher. Over 8 eV ε₁ often grazes zero, so the plasmon can be many eV wide, and another zero could have counted. Its energy hasn't been tested against measurement.", "The remaining notes are on the crystal's structure and ground state.", "r²SCAN puts the magnetic metals Cr, Fe and Co too low in energy beside many of their compounds, so one that has been made can seem unstable, most of all where that element is among its competing phases.", "r²SCAN can give a metal moments that are too large, or that the real one lacks, and can choose the wrong order."], "structure": {"cell": {"a": 3.573, "c": 14.48}, "sites": [["Fe", "4c", 0, 0.5, 0], ["Fe", "4d", 0, 0.5, 0.25], ["Fe", "4e", 0, 0, 0.1215], ["Si", "4e", 0, 0, 0.3714]], "relaxed_in": "r²SCAN", "starting_structure": "a calculated one from the Alexandria database"}, "values": {"unscreened_plasma_energy_of_free_electrons_eV": 4.08, "least_unscreened_plasma_energy_over_polarisations_eV": 3.39, "polarisation_of_plasmon_and_onset": "across c", "lowest_plasmon_eV": 19.53, "interband_onset_eV": null, "reflectance_percent": {"450 nm": 55, "550 nm": 64, "633 nm": 66, "650 nm": 66}, "permittivity_at_633_nm": {"ε1": -10, "ε2": 27}, "interband_ε2": {"0.5 eV": 49, "0.75 eV": 57, "1 eV": 58, "1.25 eV": 45, "1.5 eV": 33, "2 eV": 25, "3 eV": 12, "5 eV": 7.3}, "plasmonic_quality_−ε1/ε2_at_633_nm": 0.37, "colour_CIELAB": {"L*": 84, "a*": -1, "b*": 7, "C*": 8}, "sunlight_absorbed_by_an_opaque_piece_percent": 36, "daylight_through_a_10_nm_film_percent": 21, "width_of_hyperbolic_range_eV": 0.0, "absorption_of_a_small_sphere_in_water_um2_per_um3": {"400 to 700 nm": 16, "700 to 1350 nm": 3.7}, "mean_interband_ε2_from_800_to_2500_nm": 49}, "ground_state": {"method": "r²SCAN", "program": "dft", "energy_above_hull_meV_per_atom": 20, "magnetic_order": "ferromagnetic"}, "notes_on_the_results": {"notes": ["The free electrons' plasma energy is 4.08 eV (4.4 across c and 3.4 along c). The plasmon is given for light polarised across c, where the crystal conducts best. That polarisation's ε₁ first rises through zero at 0.63 eV, but with an ε₂ of 54 that is too damped to count as a plasmon. The lowest zero that is sharp, or has little loss, is the plasmon at 19.53 eV.", "Up to 8 eV, the mean ε₂ of the transitions between bands has a local peak of 60 at 0.9 eV. For light polarised across c, the ε₂ of the transitions between bands is already over 1 at 0.3 eV, the lowest energy that is looked at, so no onset is given. A clear window, in which it stays under 1 just above the plasmon, is looked for only where the plasmon lies under 5 eV.", "The absorption of a small sphere of it in water has no strong, clear peak between 0.5 and 5 eV, but rises to 56 μm² per μm³ by 5 eV. The sphere's plasmon needs ε₁ near −3.5 and a small ε₂.", "From 5.36 eV to 5.85 eV, ε₁ is negative for one polarisation and positive for another, and that is the widest of several such stretches. But to count as hyperbolic it has to be larger in size than ε₂ in both, and no such range is 0.05 eV wide. Within that stretch it comes nearest at 5.64 eV, where ε is 0.82 + 7.4i across c and −0.54 + 7.3i along c.", "The remaining notes are on the crystal's structure and ground state.", "The crystal lies 20 meV per atom above another structure of this formula, one from our own calculations in space group Pm-3n."]}, "run_times": {"this_property": ["r²SCAN single point with independent-particle optics (8 atoms, 972 k-points, 486-point k-mesh for the optics, 123 bands, k·p interpolation between the k-points, spin-polarised): 4.0 min on 4 vCPUs (Intel Xeon)."]}}